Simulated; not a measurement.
{"formula": "Na3CrNp2S6", "space_group": "C2/m", "property": "Mössbauer parameters", "of": {"nucleus": "237Np"}, "method": {"name": "r²SCAN", "program": "dft", "known_error": "In our tests its isomer shifts missed 6 measured ones by 6 mm/s on average, of a range of 92."}, "notes": ["The parameters are for atoms at rest. They are calculated with harder PAW data than usual. Velocities are for the γ ray of 59.54 keV. The coupling is eQVzz, for the ground level's tabulated quadrupole moment Q of +3886 mb (Stone, IAEA, INDC(NDS)-0833, 2021).", "The isomer shift is against NpAl₂, from the density at the nucleus by a straight line that is fitted to the measured shifts of 6 sites. So few sites, of which only one is in a metal, make the known error itself unsure. The one of Np(VI) was missed by 16 mm/s when it was left out of the fit. We haven't compared this nucleus's calculated couplings with measured ones.", "Spin–orbit coupling is left out, which can move the gradients at and beside Np. In our tests it moved some heavy elements' by next to nothing, and Bi's in Bi₂Se₃ by over half.", "The gradients are those of the magnetic state, whose order, uneven filling of the orbitals or slight distortion can give a site a gradient or an asymmetry that the structure's symmetry forbids.", "The remaining notes are on the crystal's structure and ground state.", "A partly filled 5f shell has several states in r²SCAN, and a calculation can end in one that is up to 0.1 eV per atom above the lowest, with another gap and another ranking of the magnetic orders.", "The ground state's moments on neptunium are the spins alone, without the orbital moments that spin–orbit coupling brings. The real moments on neptunium, and their order, may be quite different, or they may vanish.", "r²SCAN puts the filled 5f levels of neptunium too high and the empty ones too low, so the real gap may be much wider than r²SCAN's.", "The ground state's two gaps alone don't show whether spin–orbit coupling has inverted the bands.", "With spin–orbit coupling a gap in r²SCAN is usually too narrow, unless the bands are inverted, so it needn't be nearer the real one than the gap without.", "r²SCAN can choose the wrong magnetic order, or give one to a crystal that really has none."], "caution": "The crystal's structure or ground state is in some doubt; see the notes after the results.", "values": {"sites": {"Np": {"isomer_shift_mm_per_s": 18, "quadrupole_coupling_mm_per_s": null}}}, "structure": {"cell": {"a": 6.865, "b": 11.73, "c": 6.982, "beta": 108.8}, "sites": [["Na", "2a", 0, 0, 0], ["Na", "4g", 0, 0.3368, 0], ["Cr", "2d", 0, 0.5, 0.5], ["Np", "4h", 0, 0.1701, 0.5], ["S", "4i", 0.2704, 0, 0.716], ["S", "8j", 0.2297, 0.3472, 0.7249]], "relaxed_in": "r²SCAN", "starting_structure": "a calculated one from the Alexandria database"}, "ground_state": {"method": "r²SCAN", "program": "dft", "energy_above_hull_meV_per_atom": 55, "magnetic_order": "ferromagnetic", "kind_of_order_is_decided_in_this_method": false}, "notes_on_the_results": {"notes": ["At Np the calculation gives a quadrupole coupling eQVzz of +32.25 mm/s, from Vzz = +16.5 at 61° to its shortest bond (to S) and η = 0.53, with Vzz in 10²¹ V/m².", "No quadrupole coupling is given as a value, since the f shell may be partly filled, and this calculation can't be relied on for which of its orbitals are filled.", "No hyperfine field is given, since at Np it usually comes mostly from the 5f electrons' orbital moment, which needs spin–orbit coupling.", "The remaining notes are on the crystal's structure and ground state.", "The magnetic order is undecided, since an order that lay near or below parallel spins in rougher runs has no final run on this structure."]}, "run_times": {"this_property": ["r²SCAN single point with electric field gradients, 2 runs (24 atoms, 90 k-points, spin-polarised, 800 eV cutoff): 8.7 to 12 min each on 16 vCPUs (Intel Xeon)."]}}